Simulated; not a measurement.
{"film": "amorphous Ga–Sn oxide (Ga:Sn = 1:1)", "defect": "one added H", "series": "Added H atoms in amorphous Ga–Sn oxide (Ga:Sn = 1:1), from site to site", "method": "Plane-wave PAW DFT in our DFT code, at the one k-point (¼, ¼, ¼) and at the film's own fixed lattice. r²SCAN found the structures, with the middle of a smooth cutoff at 330 eV in the searches and then at 540 eV. HSE06, DD-PBE0 and HISS are single points at those structures, at 510 eV. DD-PBE0 has 1/ε∞ = 0.279 of exact exchange, by the film's calculated ε∞, and HISS is a double range-separated hybrid. An even number of electrons was relaxed without spin, and then tested for a lower magnetic state in r²SCAN, but in the hybrids only at saddles with a narrow gap. \"HSE06, relaxed\" is no single point, but has each structure converged again in HSE06. At each charge DFT relaxed starting structures about the site, and for a full shell that stayed there a learned potential proposed more. The lowest form at the site was taken, which needn't be the lowest in the cell. Where hops were searched, it then settled, step by step, into any lower minimum that it reaches with its electrons kept, either over less than 0.2 eV or, if that minimum is no hop away, by a way no higher than its lowest hop. Values are for the settled form unless they say otherwise. H was searched throughout one sphere, of radius 3.5 Å about an O, so its forms lie at different places. At +1 it's a hydroxyl. At −1 it was searched as H⁻ on metal, and separately as a hydroxyl beside two electrons that metals trap within 4.2 Å of the H, and a level takes the lower of those in each method unless it says otherwise. That second search mostly began by drawing two metals together as the O between them made way, or by making room for a lone pair on any Sn, Sb or Ge. It had no learned potential, hops or settling, so how fast its form arises is unknown, and charge 0 wasn't started from it. A hop moves an O or H by over 1.5 Å to another site, or changes what an H is bonded to. It keeps any trapped electrons at every minimum and saddle on its way, and in r²SCAN has a barrier back of at least 0.15 eV. Its barrier is r²SCAN's highest saddle over the start, with no zero-point energy or correction for images. Where it has several, those within 0.1 eV of that one were tested too, and some lower ones, as where its prefactor is large. Its rate adds the waiting time over any of them that lengthens the wait by a quarter or more in some method. An untested one may still be the slowest. A rate is along that one way, and counts no time in any minimum but the start. A hop's end may fall further. A single hop may be undone, so these aren't the activation energies of diffusion. Climbing-image nudged elastic bands (NEBs) ran towards the likeliest neighbouring minima. A saddle was sought at each hump, and any that converged was relaxed down both sides, until saddles, or NEBs with no hump, joined the two ends, or a few rounds had run. The lowest hops found are given, with each sort of end in turn. Rates are from harmonic transition-state theory with quantum modes and no thermal expansion, times Skodje and Truhlar's tunnelling factor for a parabolic barrier. A prefactor is one saddle's rate divided by exp(−barrier/kT), so it includes the zero-point energy, which the barrier leaves out. Every method's rate has r²SCAN's prefactor, in which any other mode within 15 cm⁻¹ of zero counts as 15. The modes are the whole cell's, at the lower cutoff. Structures and charges are r²SCAN's. A metal counts as bonded to O and to H within 2.35 and 2.2 Å for Ga and 2.6 and 2.35 Å for Sn. A bond to O is broken or made if it passes that by 0.15 Å on both sides. Coordinates are in Å from the O, the vacant site, the H or the middle of two H.", "film's_making": "The film is modelled by 6 cubic and periodic cells of 154 atoms, with no surface and no hydrogen of their own. They're fully oxidised (Ga at +3, Sn at +4), so no cation dopes them, and they have no carriers. A learned potential cooled each from a melt, at 30 K/ps from 1,900 to 700 K, at no pressure. Its cations began mixed at random, and cells so small can't show whether they would separate. r²SCAN relaxed the cells to zero pressure, though a cube keeps a shear stress, mostly of 1 to 2 GPa, and aged them: it put a vacancy (neutral, and +2) or a proton at each O, or a hydride beside each metal atom, relaxed, undid that and relaxed again, and kept forms that were over 0.04 eV lower with no O–O or metal–metal bond. A wider search can still find lower ones. A sputtered or ALD film isn't made so, and its structure may differ.", "known_errors": "A random sample of defects was repeated, across some tens of amorphous oxides of In or Sn with various other cations. At the same structures, 55 r²SCAN barriers differed in VASP by 0.04 eV (root mean square; 5% of their mean). Against the RPA at the same structures, 227 barriers differed by 14% of their mean in r²SCAN, 8% in HSE06, 7% in DD-PBE0 and 18% in HISS (root mean squares). On average r²SCAN's were 7% lower, and HISS's 7% higher. The following tests are of the same methods in amorphous In–Ga–Zn oxides, and not in this film. At 34 sites r²SCAN's search was repeated with twice the effort and another seed. Of their 50 lowest barriers, 37 stayed within 0.05 eV. The rest moved by a median of 24%, and three several-fold, mostly as the defect began in another form. At the full cutoff and with opposite finite differences, 12 hops' r²SCAN prefactors moved by 0.08 of a decade (root mean square; 20%), but the harmonic approximation itself wasn't tested. Converged again in cells eight times as large, in r²SCAN at the lower cutoff, 61 barriers moved by 0.10 eV (root mean square; 12% of their mean), and most where the defect rearranges the film widely. Nine more had saddles whose filled level lay over r²SCAN's conduction edge or within 0.3 eV of it, and at least four of those ionised. Even with their electrons kept at the defect, the nine fell by 25% on average (17% in HSE06 at those structures), and two by over 75%. ", "lab_check": "Nothing that this method gives for defects in this film has been checked against measurements. Against six measured amorphous oxides with Sn or Mg, HSE06's gaps were on average 31% too narrow, and HISS's and DD-PBE0's 12 and 15% off (root mean squares). What follows is of the same method in oxides of In, Ga and Zn alone. We found no measurement of single hops in a film, or of H⁻'s, so only H⁺'s long-range diffusion was tested. For H⁺ in crystalline In₂O₃, HSE06's diffusivity at 450 °C was 6 times the measured one, within our bar of 30 times, but its activation energy was 44% (0.21 eV) too high, which misses our bar of 25%. In amorphous InGaZnO₄, HSE06's diffusivity (a geometric mean of eight cells) was off from four measured ones by a factor of 12 (from the logarithms' root mean square), within the bar of 30, being about 12 times too low at 100 °C and 19 times too high at 400. Its activation energy was 54% (0.44 eV) over the slope through those four, which misses the bar of 25%, and the other methods' were 46 to 68% over. The search was widened after the first comparison, in which HSE06 had a factor of 14 and 61%. The four are from one study, by way of a later paper's figure, of films rich in H whose ratio we took to be 1:1:1, and don't lie on one line: deuterium's slope up to 200 °C is 0.89 eV, and H's from 300 °C is 1.29. In crystalline ZnO, where we set no bar as measured slopes disagree, HSE06's diffusivity at 300 °C was about 85 times two measured ones, which traps may lower. Models of films' anneals and transistors' drift that were built on like calculations have missed their tests against measurements.", "cell": {"atoms": "Ga28 Sn28 O98", "side_Å": 12.4, "film's_density_g/cm³": 5.95}, "site": "cell 1, site 95, an O that was chosen at random, apart from its cell's others", "charges": [{"charge": "+1", "start": {"hydrogen_is": "a hydroxyl", "hydrogen": [{"nearest_O_Å": 0.983, "next_O_Å": 1.87, "between_those_O_Å": 2.77, "nearest_O's_metals": "Sn at 2.13 Å (6 O), Sn at 2.23 Å (6 O), Sn at 2.46 Å (6 O)", "Bader_charge_e": 0.61}]}, "search": "19 relaxations at neighbouring places, 26 NEBs and 29 saddles", "hops": [{"hop": "the proton moves to another O", "saddles_on_the_way": 1, "H_moves_Å": [1.62], "film's_change": {"furthest_move": "O by 0.27 Å"}, "saddle": {"its_unstable_mode_moves_most": "H", "hydrogen": [{"nearest_O_Å": 1.232, "next_O_Å": 1.24, "between_those_O_Å": 2.28, "nearest_O's_metals": "Sn at 2.09 Å (6 O), Sn at 2.15 Å (6 O), Sn at 2.39 Å (6 O)", "Bader_charge_e": 0.61}], "atoms_within_3.5_Å_of_the_moving_H_xyz": "H 0.00 0.00 0.00; O 0.79 0.87 -0.35; O -1.23 -0.03 0.20; Sn -0.42 1.95 1.06; Sn -1.14 0.93 -1.76; O 0.61 -1.85 1.77; O -0.62 -0.74 -2.51; O 0.45 1.04 2.56; O -1.54 2.46 -0.55; O 2.93 -0.79 0.34; Sn 2.86 1.13 -0.53; Sn -2.86 -1.27 0.65; Sn 1.97 -2.60 0.40; Sn -0.14 -0.65 3.36; O 0.21 2.11 -2.73; O -1.81 -2.94 0.21; O -1.78 -1.62 2.52", "imaginary_wavenumber_cm⁻¹": 1323}, "end": {"hydrogen_is": "a hydroxyl", "hydrogen": [{"nearest_O_Å": 0.973, "next_O_Å": 2.24, "between_those_O_Å": 2.52, "nearest_O's_metals": "Sn at 2.13 Å (6 O), Sn at 2.26 Å (6 O), Sn at 2.43 Å (6 O)", "Bader_charge_e": 0.6}]}, "end_over_the_start_eV": {"r²SCAN": 0.29, "HSE06": 0.34, "DD-PBE0": 0.35, "HISS": 0.39, "HSE06, relaxed": 0.34}, "barrier_eV": {"r²SCAN": 0.92, "HSE06": 0.99, "DD-PBE0": 1.03, "HISS": 1.14, "HSE06, relaxed": 1.0}, "barrier's_range_across_methods": {"eV": 0.21, "percent_of_their_mean": 21}, "repeats": [{"method": "Exact exchange with RPA correlation in our DFT code, on r²SCAN's orbitals, with a screening cutoff of 200 eV and at the same k-point and structures. The program warns of so coarse a mesh, but in one InGaZnO₄ cell a 2×2×2 one moved a level and two barriers by under 0.01 eV (about 1% of a barrier).", "barrier_eV": 1.05}], "zero-point_change_eV": -0.14, "rates": {"100 °C": {"prefactor_THz": 2500.0, "log10_of_the_rate_per_second": {"r²SCAN": 2.9, "HSE06": 2.0, "DD-PBE0": 1.5, "HISS": 0.0, "HSE06, relaxed": 1.9}, "range_in_decades": 2.9, "H's_rate_over_D's": 7.9}, "250 °C": {"prefactor_THz": 390.0, "log10_of_the_rate_per_second": {"r²SCAN": 5.7, "HSE06": 5.0, "DD-PBE0": 4.7, "HISS": 3.6, "HSE06, relaxed": 5.0}, "range_in_decades": 2.1, "H's_rate_over_D's": 3.5}, "400 °C": {"prefactor_THz": 180.0, "log10_of_the_rate_per_second": {"r²SCAN": 7.3, "HSE06": 6.8, "DD-PBE0": 6.6, "HISS": 5.7, "HSE06, relaxed": 6.8}, "range_in_decades": 1.6, "H's_rate_over_D's": 2.6}}}, {"hop": "the proton moves to another O", "saddles_on_the_way": 1, "H_moves_Å": [3.34], "film's_change": {"furthest_move": "O by 0.39 Å"}, "saddle": {"its_unstable_mode_moves_most": "H", "hydrogen": [{"nearest_O_Å": 1.183, "next_O_Å": 1.26, "between_those_O_Å": 2.31, "nearest_O's_metals": "Ga at 1.89 Å (6 O), Sn at 2.07 Å (6 O)", "Bader_charge_e": 0.61}], "atoms_within_3.5_Å_of_the_moving_H_xyz": "H 0.00 0.00 0.00; O -1.07 -0.48 0.13; O 1.03 0.33 0.63; Sn -0.26 -0.48 2.04; O -0.17 2.30 -1.20; Sn 1.85 1.81 -0.41; O -0.30 -0.06 -2.76; Ga -1.42 1.27 -2.07; O 0.77 -2.17 1.71; Ga -2.94 -0.39 -0.08; O 2.80 0.65 -1.69; O -2.98 1.24 -1.06; O -0.85 1.16 3.14; O 1.09 3.15 0.90", "imaginary_wavenumber_cm⁻¹": 1002}, "end": {"hydrogen_is": "a hydroxyl", "hydrogen": [{"nearest_O_Å": 0.975, "next_O_Å": 2.23, "between_those_O_Å": 3.05, "nearest_O's_metals": "Ga at 2.00 Å (6 O), Sn at 2.08 Å (6 O)", "Bader_charge_e": 0.62}]}, "end_over_the_start_eV": {"r²SCAN": -0.11, "HSE06": -0.11, "DD-PBE0": -0.11, "HISS": -0.11, "HSE06, relaxed": -0.1}, "barrier_eV": {"r²SCAN": 1.08, "HSE06": 1.11, "DD-PBE0": 1.13, "HISS": 1.2, "HSE06, relaxed": 1.09}, "barrier's_range_across_methods": {"eV": 0.12, "percent_of_their_mean": 11}, "zero-point_change_eV": -0.14, "rates": {"100 °C": {"prefactor_THz": 1200.0, "log10_of_the_rate_per_second": {"r²SCAN": 0.5, "HSE06": 0.2, "DD-PBE0": -0.1, "HISS": -1.1, "HSE06, relaxed": 0.3}, "range_in_decades": 1.6, "H's_rate_over_D's": 5.1}, "250 °C": {"prefactor_THz": 310.0, "log10_of_the_rate_per_second": {"r²SCAN": 4.1, "HSE06": 3.8, "DD-PBE0": 3.7, "HISS": 2.9, "HSE06, relaxed": 4.0}, "range_in_decades": 1.2, "H's_rate_over_D's": 3.0}, "400 °C": {"prefactor_THz": 160.0, "log10_of_the_rate_per_second": {"r²SCAN": 6.1, "HSE06": 5.9, "DD-PBE0": 5.8, "HISS": 5.2, "HSE06, relaxed": 6.0}, "range_in_decades": 0.9, "H's_rate_over_D's": 2.4}}}, {"hop": "the proton moves to another O", "saddles_on_the_way": 2, "H_moves_Å": [3.57], "film's_change": {"furthest_move": "O by 0.33 Å"}, "saddle": {"its_unstable_mode_moves_most": "H", "hydrogen": [{"nearest_O_Å": 1.162, "next_O_Å": 1.31, "between_those_O_Å": 2.37, "nearest_O's_metals": "Ga at 1.89 Å (4 O), Sn at 2.15 Å (7 O), Sn at 2.21 Å (6 O)", "Bader_charge_e": 0.61}], "atoms_within_3.5_Å_of_the_moving_H_xyz": "H 0.00 0.00 0.00; O -0.94 -0.33 0.59; O 0.97 -0.34 -0.81; Sn -0.28 -2.03 -0.65; Ga -2.57 0.41 -0.02; O 0.79 -2.21 1.25; Sn 2.35 1.29 -0.21; O 1.10 2.50 0.83; O -2.01 1.71 -1.23; Sn -0.80 -1.43 2.43; O 1.22 1.96 -1.84; O -1.12 -1.74 -2.40; O -1.02 1.11 2.88; Sn 1.63 0.30 -2.88; O 0.99 -0.57 3.16; Ga 0.12 2.54 2.34; O -1.57 -3.05 0.54", "imaginary_wavenumber_cm⁻¹": 948}, "end": {"hydrogen_is": "a hydroxyl", "hydrogen": [{"nearest_O_Å": 0.973, "next_O_Å": 2.15, "between_those_O_Å": 2.64, "nearest_O's_metals": "Ga at 1.95 Å (4 O), Sn at 2.16 Å (7 O), Sn at 2.26 Å (6 O)", "Bader_charge_e": 0.62}]}, "end_over_the_start_eV": {"r²SCAN": 0.74, "HSE06": 0.8, "DD-PBE0": 0.81, "HISS": 0.87, "HSE06, relaxed": 0.81}, "barrier_eV": {"r²SCAN": 1.11, "HSE06": 1.16, "DD-PBE0": 1.19, "HISS": 1.29, "HSE06, relaxed": 1.17}, "barrier's_range_across_methods": {"eV": 0.18, "percent_of_their_mean": 16}, "zero-point_change_eV": -0.14, "rates": {"100 °C": {"prefactor_THz": 1100.0, "log10_of_the_rate_per_second": {"r²SCAN": 0.1, "HSE06": -0.6, "DD-PBE0": -1.0, "HISS": -2.4, "HSE06, relaxed": -0.7}, "range_in_decades": 2.5, "H's_rate_over_D's": 4.6}, "250 °C": {"prefactor_THz": 290.0, "log10_of_the_rate_per_second": {"r²SCAN": 3.8, "HSE06": 3.3, "DD-PBE0": 3.0, "HISS": 2.0, "HSE06, relaxed": 3.2}, "range_in_decades": 1.8, "H's_rate_over_D's": 2.9}, "400 °C": {"prefactor_THz": 150.0, "log10_of_the_rate_per_second": {"r²SCAN": 5.9, "HSE06": 5.5, "DD-PBE0": 5.3, "HISS": 4.5, "HSE06, relaxed": 5.4}, "range_in_decades": 1.4, "H's_rate_over_D's": 2.3}}}]}, {"charge": "−1", "start": {"hydrogen_is": "H on metal", "hydrogen": [{"nearest_O_Å": 2.185, "its_metals": "Sn at 1.72 Å (5 O)", "Bader_charge_e": -0.37}]}, "search": "22 relaxations at neighbouring places, 16 NEBs and 19 saddles", "ionising": "It can give electrons to the conduction band, as it becomes a hydroxyl. In r²SCAN the lowest such way found has its top 0.30 eV over the start. That is only an upper bound, and has no rate, since the band lies well over its true edge at this k-point.", "hops": [{"hop": "H moves among the metals, but ends on the same ones", "saddles_on_the_way": 1, "H_moves_Å": [2.1], "film's_change": {"furthest_move": "O by 1.06 Å", "move_over_0.5_Å": "4 O, 2 Sn and 3 Ga", "bonds_broken": "3 Sn–O", "bonds_made": "3 Ga–O and 1 Sn–O"}, "saddle": {"its_unstable_mode_moves_most": "O", "hydrogen": [{"nearest_O_Å": 2.204, "its_metals": "Sn at 1.72 Å (5 O)", "Bader_charge_e": -0.34}], "moving_O's_metals": "Sn at 1.99 Å (6 O), Ga at 2.21 Å (5 O), Sn at 2.50 Å (5 O)", "atoms_within_3.5_Å_of_the_moving_O_xyz": "O 0.00 0.00 0.00; Sn 1.86 0.33 -0.62; Ga 0.55 -1.91 0.97; Sn -1.73 1.64 -0.74; O 2.03 -1.66 -0.16; H -2.45 0.13 -1.10; O -0.95 -1.71 2.03; Ga -2.14 -0.29 2.01; O 1.64 2.35 -0.97; O -2.49 1.29 1.16; O 2.63 1.06 1.14; O -0.73 -2.60 -2.02; O 2.14 -0.38 -2.59; O -1.05 2.09 -2.55", "imaginary_wavenumber_cm⁻¹": 123}, "end": {"hydrogen_is": "H on metal", "hydrogen": [{"nearest_O_Å": 2.326, "its_metals": "Sn at 1.70 Å (4 O)", "Bader_charge_e": -0.32}]}, "end_over_the_start_eV": {"r²SCAN": -0.45, "HSE06": -0.42, "DD-PBE0": -0.41, "HISS": -0.3, "HSE06, relaxed": -0.42}, "barrier_eV": {"r²SCAN": 0.23, "HSE06": 0.25, "DD-PBE0": 0.26, "HISS": 0.33, "HSE06, relaxed": 0.25}, "barrier's_range_across_methods": {"eV": 0.1, "percent_of_their_mean": 36}, "repeats": [{"method": "Exact exchange with RPA correlation in our DFT code, on r²SCAN's orbitals, with a screening cutoff of 200 eV and at the same k-point and structures. The program warns of so coarse a mesh, but in one InGaZnO₄ cell a 2×2×2 one moved a level and two barriers by under 0.01 eV (about 1% of a barrier).", "barrier_eV": 0.23}], "zero-point_change_eV": -0.02, "rates": {"100 °C": {"prefactor_THz": 4.7, "log10_of_the_rate_per_second": {"r²SCAN": 9.5, "HSE06": 9.3, "DD-PBE0": 9.1, "HISS": 8.2, "HSE06, relaxed": 9.3}, "range_in_decades": 1.3, "H's_rate_over_D's": 1.0}, "250 °C": {"prefactor_THz": 4.4, "log10_of_the_rate_per_second": {"r²SCAN": 10.4, "HSE06": 10.2, "DD-PBE0": 10.1, "HISS": 9.5, "HSE06, relaxed": 10.3}, "range_in_decades": 0.9, "H's_rate_over_D's": 1.0}, "400 °C": {"prefactor_THz": 4.2, "log10_of_the_rate_per_second": {"r²SCAN": 10.9, "HSE06": 10.7, "DD-PBE0": 10.6, "HISS": 10.1, "HSE06, relaxed": 10.8}, "range_in_decades": 0.7, "H's_rate_over_D's": 1.0}}}, {"hop": "from H on metal to a hydroxyl", "saddles_on_the_way": 1, "H_moves_Å": [2.07], "film's_change": {"furthest_move": "O by 1.27 Å", "move_over_0.5_Å": "2 O", "bonds_broken": "2 Sn–O", "bonds_made": "1 Ga–O and 1 Sn–O"}, "saddle": {"its_unstable_mode_moves_most": "O", "hydrogen": [{"nearest_O_Å": 2.129, "its_metals": "Sn at 1.70 Å (5 O)", "Bader_charge_e": -0.29}], "moving_O's_metals": "Sn at 1.98 Å (6 O), Sn at 2.27 Å (6 O), Sn at 2.51 Å (5 O)", "atoms_within_3.5_Å_of_the_moving_O_xyz": "O 0.00 0.00 0.00; Sn 1.89 0.45 0.38; Sn 0.53 -1.49 -1.64; Sn -1.82 1.70 0.32; H -2.59 0.21 0.04; O 1.95 -1.51 1.10; O 2.22 -0.33 -1.54; O -0.93 -2.65 -0.70; O -0.28 -0.14 -2.90; O 1.61 2.49 0.17; O -1.35 2.36 -1.51; Ga 0.69 -2.16 2.25; Ga -1.74 0.96 -2.64; O -2.76 -0.51 -1.96; O 2.44 1.10 2.25"}, "end": {"hydrogen_is": "a hydroxyl", "hydrogen": [{"nearest_O_Å": 0.99, "next_O_Å": 2.74, "between_those_O_Å": 3.33, "nearest_O's_metals": "Sn at 2.05 Å (6 O), Sn at 2.18 Å (6 O)", "Bader_charge_e": 0.52}], "trapped_electrons": {"of_the_highest_filled_level": "Sn with 4 O has 24% (and gains 0.93 e)"}}, "end_over_the_start_eV": {"r²SCAN": -0.71, "HSE06": -0.76, "DD-PBE0": -0.73, "HISS": -0.57, "HSE06, relaxed": -0.78}, "barrier_eV": {"r²SCAN": 0.32, "HSE06": 0.4, "DD-PBE0": 0.43, "HISS": 0.58, "HSE06, relaxed": 0.35}, "barrier's_range_across_methods": {"eV": 0.25, "percent_of_their_mean": 61}, "notes": ["At the end, in r²SCAN, the highest filled level lies over the conduction edge or within 0.3 eV of it, so in a larger cell the band may take its electrons.", "It has no rates, as the start or the saddle has another imaginary mode, or the saddle none."]}]}], "note_on_the_runs": "A run of rough relaxations has up to four, with the time of all and the steps of the longest.", "run_times": ["rough r²SCAN relaxations of a search, in our DFT code, 11 runs (155 atoms): 186 to 1,148 s each on 4 vCPUs (AMD EPYC, Intel Xeon).", "rough r²SCAN bands, with their saddles and descents, in our DFT code, 42 runs (155 atoms): 293 to 5,238 s each on 4 vCPUs (AMD EPYC, Intel Xeon).", "r²SCAN saddle search and single point, in our DFT code, 6 runs (155 atoms): 262 to 524 s each on 8 vCPUs (AMD EPYC, Intel Xeon).", "single points in HSE06, DD-PBE0, HISS, with the search for lower states, in our DFT code, 10 runs (155 atoms): 517 to 2,800 s each on 16 vCPUs (AMD EPYC, Intel Xeon).", "HSE06 saddle search and single point, in our DFT code, 5 runs (155 atoms): 617 to 1,324 s each on 16 vCPUs (AMD EPYC, Intel Xeon).", "r²SCAN relaxation and single point, in our DFT code, 5 runs (155 atoms): 142 to 569 s each on 8 vCPUs (AMD EPYC, Intel Xeon).", "HSE06 relaxation and single point, in our DFT code, 5 runs (155 atoms): 331 to 651 s each on 16 vCPUs (AMD EPYC, Intel Xeon).", "the whole cell's rough r²SCAN force constants, by finite differences, in our DFT code, 7 runs (155 atoms): 136 to 178 s each on one H100.", "single point with r²SCAN, then the RPA, in our DFT code, 4 runs (155 atoms): 69 to 73 s each on one H100."]}